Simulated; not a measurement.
{"material": "HfO2 with La on 6.25% of the cation sites and F on 3.12% of the anion sites, stress-free", "wanted": "its permittivity, stiffness and piezoelectric constants", "series": ["Fluorite oxides with 2 La on cation sites and 2 F on anion sites, in a cell of 32 formula units, stress-free: the host changes", "HfO2 with 2 X on cation sites and 2 F on anion sites, in a cell of 32 formula units, stress-free: the element X changes", "HfO2 with n La on cation sites and n F on anion sites, in a cell of 32 formula units, stress-free: the number n changes", "HfO2 with 2 La on cation sites and 2 X on anion sites, in a cell of 32 formula units, stress-free: the element X changes"], "method": "Plane-wave PAW DFT in our DFT code, at 0 K, in a neutral periodic cell of 32 formula units, Hf30La2O62F2, with a smooth cutoff centred at 570 eV (510 in HSE06). Structures were searched with the learned potential PET-MAD, and relaxed on the forces of r²SCAN+rVV10. The cations are in one fixed quasi-random arrangement. Vacancies and guest anions are on the lowest sites that a search of each stress-free phase found. The search for the tetragonal phase leans against forms in which Hf and Zr lose their eighth bond, so such a form can lie lower. The cell's edges are relaxed and its angles held, but for the monoclinic one. Values in r²SCAN, PBEsol, LDA and HSE06 are each relaxed again in that functional, on its own lattice. Gaps are between the last filled and the first empty level on four k-points that include Γ, after a search for lower electronic states. Optical permittivities and Born charges are by perturbation theory, on k-points that our DFT code refines. The ions' harmonic response, the stiffness and the Berry phases are by finite differences on the k-point (¼, ¼, ¼), and in HSE06 on those four points.", "definitions": "Permittivities are relative and at fixed strain, stiffnesses are at fixed field, and piezoelectric constants are the proper ones. All are those of one domain, with no part from moving walls, hopping defects or a change of phase. Axes 1, 2 and 3 are x, y and z, which lie along or near each cell's a, b and c. In the polar phase a is the long axis, and c points along the polarisation as counted from the fluorite structure. The tetragonal phase has a cell like the fluorite's, and its fourfold axis is that of its largest shift, which is usually a. d33f is along c, with the plane across it clamped. A mean is a third of the trace. The effective polar frequency is that at which one vibration with all the Born charges' strength would give the ions' part of the permittivity. The shifts are means along axis 3, for a field or a strain along it, and linearity is tested only there. Coordinations are Hoppe's effective ones.", "known_errors": ["Mean errors of r²SCAN+rVV10 against measurements at room temperature, with marks that were set beforehand: monoclinic and polar fluorites' static permittivity, 17% on 4 values (mark 25%); bulk yttria-stabilised zirconia's static permittivity, 21% on 4 values (mark 20%) and 44% on 1 change with doping, which misses; doped tetragonal and cubic films' static permittivity, 41% on 6 values (mark 25%), which misses; yttria-stabilised zirconia's optical permittivity, 9% on 1 value (mark 10%).", "For HfO2 and its alloys alone, the sizes were off by these amounts: static permittivity −31 to +145% (8 values).", "For ZrO2 and its alloys alone, the sizes were off by these amounts: static permittivity −11 to +27% (6 values); optical permittivity +9% (1 value).", "Laboratories differ by up to about half on these permittivities. Stiffnesses, piezoelectric constants, strained films and uncompensated vacancies weren't checked against measurements.", "Against denser k-meshes, in one or two doped cells, the semilocal permittivities, stiffnesses and e33 moved by 0.2% at most, and the shears' e by under 2%, but the one k-point splits tetragonal HfO2's two equal principal values by up to 6%.", "In 16 polar cells VASP, along our DFT code's patterns of shifts, differed on average by 2.9% in the ions' part of ε33, 3.7% in e33 and 0.6% in C33.", "In 3 doped hafnias, the standard deviation between two or three quasi-random arrangements was 0 to 2% in the monoclinic phase's mean static permittivity, 1 to 5% in the polar one's, 18 to 39% in the tetragonal one's and 7 to 43% in e33.", "In 5 doped zirconias, the standard deviation between two or three quasi-random arrangements was 0 to 1% in the monoclinic phase's mean static permittivity, 1 to 10% in the polar one's, 2 to 7% in the tetragonal one's and 3 to 32% in e33."], "doubts": ["Some of these results are doubtful; see the notes after them."], "phases": {"polar orthorhombic (Pca2₁)": {"mean_static_permittivity": {"r²SCAN+rVV10": 21.7, "r²SCAN": 22.5, "PBEsol": 23.0, "LDA": 21.8, "HSE06": 21.7}, "static_permittivity_11_22_33": {"r²SCAN+rVV10": [19.0, 23.3, 22.6], "r²SCAN": [19.5, 24.4, 23.5], "PBEsol": [20.2, 25.2, 23.7], "LDA": [19.2, 23.8, 22.3], "HSE06": [18.8, 23.3, 22.9]}, "mean_optical_permittivity": {"r²SCAN+rVV10": 4.65, "r²SCAN": 4.63, "PBEsol": 5.05, "LDA": 5.07, "HSE06": 4.34}, "e33_C_per_m2": {"r²SCAN+rVV10": -1.44, "r²SCAN": -1.34, "PBEsol": -1.36, "LDA": -1.48, "HSE06": -1.35}, "e31_C_per_m2": {"r²SCAN+rVV10": -1.69, "r²SCAN": -2.01, "PBEsol": -1.63, "LDA": -1.32, "HSE06": -2.05}, "e32_C_per_m2": {"r²SCAN+rVV10": -1.3, "r²SCAN": -1.34, "PBEsol": -1.26, "LDA": -1.2, "HSE06": -1.32}, "e15_C_per_m2": {"r²SCAN+rVV10": -0.26, "r²SCAN": -0.34, "PBEsol": -0.25, "LDA": -0.16, "HSE06": -0.36}, "e24_C_per_m2": {"r²SCAN+rVV10": 0.68, "r²SCAN": 0.66, "PBEsol": 0.72, "LDA": 0.76, "HSE06": 0.56}, "d33_pm_per_V": {"r²SCAN+rVV10": -2.4, "r²SCAN": -1.8, "PBEsol": -2.2, "LDA": -2.8, "HSE06": -1.9}, "d31_pm_per_V": {"r²SCAN+rVV10": -3.4, "r²SCAN": -5.0, "PBEsol": -3.4, "LDA": -1.9, "HSE06": -5.4}, "d32_pm_per_V": {"r²SCAN+rVV10": -1.2, "r²SCAN": -1.1, "PBEsol": -1.2, "LDA": -1.2, "HSE06": -0.9}, "d15_pm_per_V": {"r²SCAN+rVV10": -3.0, "r²SCAN": -4.3, "PBEsol": -3.1, "LDA": -1.8, "HSE06": -4.8}, "d24_pm_per_V": {"r²SCAN+rVV10": 7.5, "r²SCAN": 7.4, "PBEsol": 8.6, "LDA": 8.6, "HSE06": 6.2}, "d33f_pm_per_V": {"r²SCAN+rVV10": -3.81, "r²SCAN": -3.52, "PBEsol": -3.71, "LDA": -3.89, "HSE06": -3.49}, "C11_C22_C33_GPa": {"r²SCAN+rVV10": [362, 393, 385], "r²SCAN": [333, 389, 387], "PBEsol": [347, 377, 371], "LDA": [387, 398, 386], "HSE06": [324, 395, 392]}, "C23_C13_C12_GPa": {"r²SCAN+rVV10": [137, 113, 148], "r²SCAN": [134, 102, 135], "PBEsol": [133, 112, 144], "LDA": [144, 130, 164], "HSE06": [133, 97, 131]}, "C44_C55_C66_GPa": {"r²SCAN+rVV10": [91, 86, 124], "r²SCAN": [89, 79, 119], "PBEsol": [84, 80, 117], "LDA": [89, 89, 127], "HSE06": [91, 76, 118]}, "Hill_bulk_and_shear_moduli_GPa": {"r²SCAN+rVV10": [215, 108], "r²SCAN": [205, 104], "PBEsol": [208, 101], "LDA": [227, 108], "HSE06": [202, 105]}, "gap_eV": {"r²SCAN+rVV10": 4.87, "r²SCAN": 4.9, "PBEsol": 4.29, "LDA": 4.26, "HSE06": 6.06}, "lattice_constants_A": {"r²SCAN+rVV10": [5.27, 5.063, 5.092], "r²SCAN": [5.29, 5.074, 5.108], "PBEsol": [5.266, 5.062, 5.09], "LDA": [5.216, 5.021, 5.046], "HSE06": [5.288, 5.078, 5.109]}, "what_explains_them_in_r²SCAN+rVV10": {"volume_per_cation_site_A3": 33.97, "density_g_per_cm3": 10.176, "by_element": {"La": {"coordination": 6.9, "bond_A": 2.366, "bader_charge_e": 2.17, "mean_born_charge_e": 4.34, "shift_against_O_pm_per_MV_per_cm": 0.99, "shift_against_O_pm_per_percent_of_strain": -2.17}, "Hf": {"coordination": 6.7, "bond_A": 2.133, "bader_charge_e": 2.73, "mean_born_charge_e": 5.18, "shift_against_O_pm_per_MV_per_cm": 0.73, "shift_against_O_pm_per_percent_of_strain": -0.99}, "O": {"coordination": 3.4, "bond_A": 2.138, "bader_charge_e": -1.36, "mean_born_charge_e": -2.59}, "F": {"coordination": 2.8, "bond_A": 2.198, "bader_charge_e": -0.81, "mean_born_charge_e": -1.59, "shift_against_O_pm_per_MV_per_cm": -0.38, "shift_against_O_pm_per_percent_of_strain": 1.44}}, "largest_shear_stress_that_the_held_shape_leaves_GPa": 1.1, "anions'_mean_polar_shift_A": 0.276, "vacancies'_and_guest_anions'_sites": [{"what": "F", "bonded_sites": ["Hf", "Hf", "La"], "nearest_dopant_A": 2.2}, {"what": "F", "bonded_sites": ["Hf", "Hf", "La"], "nearest_dopant_A": 2.0}], "effective_polar_frequency_per_cm": 297, "ions'_part_of_the_permittivity_33": {"linear": 18.0, "between fields of ±1 MV/cm": 18.0}, "with_the_ions_clamped": {"e33_C_per_m2": 0.58, "C33_GPa": 440}, "ions'_part_of_e33_C_per_m2": {"linear": -2.03, "between strains of ±0.5%": -2.03}}}, "tetragonal (P4₂/nmc)": {"mean_static_permittivity": {"r²SCAN+rVV10": 51.5, "r²SCAN": 30.2, "PBEsol": 34.4, "LDA": 43.0, "HSE06": 29.2}, "static_permittivity's_principal_values": {"r²SCAN+rVV10": [20.4, 57.6, 76.6], "r²SCAN": [18.6, 30.8, 41.1], "PBEsol": [19.4, 36.6, 47.1], "LDA": [22.1, 44.5, 62.5], "HSE06": [17.8, 32.2, 37.7]}, "mean_optical_permittivity": {"r²SCAN+rVV10": 4.68, "r²SCAN": 4.58, "PBEsol": 5.01, "LDA": 5.12, "HSE06": 4.3}, "Hill_bulk_and_shear_moduli_GPa": {"r²SCAN+rVV10": [187, 42]}, "gap_eV": {"r²SCAN+rVV10": 5.08, "r²SCAN": 5.0, "PBEsol": 4.42, "LDA": 4.46, "HSE06": 6.24}, "lattice_constants_A": {"r²SCAN+rVV10": [5.207, 5.09, 5.106], "r²SCAN": [5.287, 5.118, 5.121], "PBEsol": [5.244, 5.107, 5.097], "LDA": [5.131, 5.044, 5.064], "HSE06": [5.291, 5.121, 5.122]}, "share_of_Hf_and_Zr_with_eight_bonds_of_those_that_vacancies_allow": {"r²SCAN+rVV10": 0.77, "r²SCAN": 0.2, "PBEsol": 0.27, "LDA": 0.87, "HSE06": 0.2}, "what_explains_them_in_r²SCAN+rVV10": {"volume_per_cation_site_A3": 33.83, "density_g_per_cm3": 10.219, "by_element": {"La": {"coordination": 7.8, "bond_A": 2.42, "bader_charge_e": 2.15, "mean_born_charge_e": 4.21, "shift_against_O_pm_per_MV_per_cm": 3.14}, "Hf": {"coordination": 6.6, "bond_A": 2.135, "bader_charge_e": 2.74, "mean_born_charge_e": 5.24, "shift_against_O_pm_per_MV_per_cm": 3.52}, "O": {"coordination": 3.3, "bond_A": 2.144, "bader_charge_e": -1.37, "mean_born_charge_e": -2.62}, "F": {"coordination": 2.7, "bond_A": 2.202, "bader_charge_e": -0.81, "mean_born_charge_e": -1.58, "shift_against_O_pm_per_MV_per_cm": 2.41}}, "largest_shear_stress_that_the_held_shape_leaves_GPa": 1.0, "anions'_mean_tetragonal_shift_along_a_b_c_A": [0.25, 0.01, 0.1], "vacancies'_and_guest_anions'_sites": [{"what": "F", "bonded_sites": ["Hf", "Hf", "Hf", "Hf"], "nearest_dopant_A": 4.2}, {"what": "F", "bonded_sites": ["Hf", "Hf", "Hf", "Hf"], "nearest_dopant_A": 4.2}], "effective_polar_frequency_per_cm": 179, "ions'_part_of_the_permittivity_33": {"linear": 52.8, "between fields of ±1 MV/cm": 81.9}}}, "monoclinic (P2₁/c)": {"mean_static_permittivity": {"r²SCAN+rVV10": 18.1, "r²SCAN": 18.7, "PBEsol": 18.9, "LDA": 18.0, "HSE06": 18.0}, "static_permittivity's_principal_values": {"r²SCAN+rVV10": [15.1, 18.6, 20.5], "r²SCAN": [15.6, 19.2, 21.2], "PBEsol": [15.9, 19.5, 21.5], "LDA": [15.0, 18.5, 20.4], "HSE06": [15.3, 18.4, 20.2]}, "mean_optical_permittivity": {"r²SCAN+rVV10": 4.5, "r²SCAN": 4.47, "PBEsol": 4.86, "LDA": 4.9, "HSE06": 4.19}, "Hill_bulk_and_shear_moduli_GPa": {"r²SCAN+rVV10": [170, 89]}, "gap_eV": {"r²SCAN+rVV10": 4.65, "r²SCAN": 4.69, "PBEsol": 4.06, "LDA": 4.02, "HSE06": 5.84}, "lattice_constants_A": {"r²SCAN+rVV10": [5.306, 5.15, 5.211], "r²SCAN": [5.345, 5.174, 5.206], "PBEsol": [5.314, 5.154, 5.205], "LDA": [5.25, 5.105, 5.171], "HSE06": [5.353, 5.185, 5.198]}, "what_explains_them_in_r²SCAN+rVV10": {"angles_deg": [90.0, 90.0, 98.9], "volume_per_cation_site_A3": 35.17, "density_g_per_cm3": 9.83, "by_element": {"La": {"coordination": 6.7, "bond_A": 2.348, "bader_charge_e": 2.16, "mean_born_charge_e": 4.32, "shift_against_O_pm_per_MV_per_cm": 0.62}, "Hf": {"coordination": 6.7, "bond_A": 2.128, "bader_charge_e": 2.72, "mean_born_charge_e": 5.12, "shift_against_O_pm_per_MV_per_cm": 0.55}, "O": {"coordination": 3.4, "bond_A": 2.135, "bader_charge_e": -1.36, "mean_born_charge_e": -2.57}, "F": {"coordination": 2.7, "bond_A": 2.211, "bader_charge_e": -0.8, "mean_born_charge_e": -1.56, "shift_against_O_pm_per_MV_per_cm": -0.23}}, "largest_shear_stress_that_the_held_shape_leaves_GPa": 0.6, "vacancies'_and_guest_anions'_sites": [{"what": "F", "bonded_sites": ["Hf", "Hf", "La"], "nearest_dopant_A": 2.1}, {"what": "F", "bonded_sites": ["Hf", "Hf", "La"], "nearest_dopant_A": 2.0}], "effective_polar_frequency_per_cm": 327, "ions'_part_of_the_permittivity_33": {"linear": 14.3, "between fields of ±1 MV/cm": 14.3}}}}, "changes": {"from": "HfO2, stress-free", "the polar phase's mean static permittivity": {"r²SCAN+rVV10": 0.8, "r²SCAN": 0.9, "PBEsol": 0.7, "LDA": 0.7, "HSE06": 0.9, "methods_agree_on_the_sign": "yes"}, "the polar phase's e33, in C/m²": {"r²SCAN+rVV10": -0.04, "r²SCAN": -0.07, "PBEsol": -0.02, "LDA": -0.01, "HSE06": -0.05, "methods_agree_on_the_sign": "too close to tell"}, "the polar phase's d33 with its plane clamped, in pm/V": {"r²SCAN+rVV10": -0.39, "r²SCAN": -0.42, "PBEsol": -0.29, "LDA": -0.25, "HSE06": -0.38, "methods_agree_on_the_sign": "yes"}, "the tetragonal phase's mean static permittivity": {"r²SCAN+rVV10": -28.1, "r²SCAN": -91.9, "PBEsol": -51.0, "LDA": -13.2, "HSE06": -52.1, "methods_agree_on_the_sign": "yes"}, "the monoclinic phase's mean static permittivity": {"r²SCAN+rVV10": 0.8, "r²SCAN": 1.1, "PBEsol": 0.7, "LDA": 0.5, "HSE06": 1.0, "methods_agree_on_the_sign": "yes"}}, "r²SCAN+rVV10_structure_of_the_polar_phase": {"cell_A": [[10.541, 0.0, 0.0], [0.0, 10.127, 0.0], [0.0, 0.0, 10.185]], "fractional_positions": {"La": "0.9940 0.0009 0.0008; 0.7610 0.4902 0.7460", "Hf": "0.9844 0.9897 0.5005; 0.0195 0.7546 0.7469; 0.0185 0.7566 0.2490; 0.9861 0.4916 0.0032; 0.9852 0.4917 0.4928; 0.0246 0.2705 0.7455; 0.0159 0.2628 0.2548; 0.7529 0.9835 0.7418; 0.7660 0.9918 0.2549; 0.7364 0.7686 0.0123; 0.7340 0.7570 0.4939; 0.7660 0.4916 0.2480; 0.7327 0.2584 0.0025; 0.7341 0.2523 0.4957; 0.4811 0.9943 0.0020; 0.4811 0.9900 0.4977; 0.5041 0.7637 0.7496; 0.5148 0.7577 0.2478; 0.4845 0.4899 0.0038; 0.4857 0.4871 0.5014; 0.5140 0.2520 0.7501; 0.5158 0.2584 0.2504; 0.2621 0.9908 0.7508; 0.2665 0.9910 0.2517; 0.2365 0.7537 0.9991; 0.2329 0.7562 0.4991; 0.2713 0.4906 0.7504; 0.2688 0.4922 0.2540; 0.2347 0.2657 0.0056; 0.2351 0.2548 0.4996", "O": "0.8531 0.8575 0.8694; 0.8833 0.8522 0.6253; 0.8681 0.8556 0.3777; 0.8748 0.8464 0.1349; 0.9451 0.5939 0.8275; 0.8245 0.5923 0.5443; 0.9384 0.5850 0.3087; 0.8130 0.5887 0.0605; 0.8828 0.3328 0.8815; 0.8917 0.3486 0.6148; 0.8638 0.3560 0.3731; 0.8827 0.3607 0.1281; 0.8124 0.0819 0.5620; 0.9341 0.0912 0.3206; 0.8052 0.0977 0.0841; 0.6078 0.8959 0.8749; 0.6289 0.8840 0.6249; 0.6140 0.8917 0.3762; 0.6316 0.8994 0.1281; 0.5768 0.6466 0.5844; 0.6845 0.6627 0.3151; 0.5687 0.6605 0.0698; 0.6062 0.3803 0.8817; 0.6242 0.3748 0.6144; 0.6169 0.3949 0.3715; 0.6328 0.3948 0.1260; 0.6869 0.1540 0.8226; 0.5694 0.1442 0.5779; 0.6781 0.1575 0.3234; 0.5609 0.1618 0.0720; 0.3647 0.8559 0.8741; 0.3813 0.8547 0.6237; 0.3643 0.8538 0.3739; 0.3876 0.8574 0.1238; 0.4421 0.5892 0.8234; 0.3224 0.5908 0.5718; 0.4360 0.5910 0.3236; 0.3211 0.5915 0.0750; 0.3650 0.3562 0.8757; 0.3836 0.3519 0.6259; 0.3677 0.3546 0.3764; 0.3829 0.3562 0.1275; 0.4263 0.0902 0.8227; 0.3170 0.0892 0.5731; 0.4323 0.0905 0.3231; 0.3119 0.0906 0.0720; 0.1243 0.8816 0.8646; 0.1341 0.8936 0.6209; 0.1153 0.8927 0.3752; 0.1456 0.8818 0.1323; 0.1917 0.6557 0.8185; 0.0703 0.6560 0.5711; 0.1830 0.6563 0.3248; 0.0671 0.6625 0.0678; 0.1229 0.3977 0.8761; 0.1376 0.3934 0.6268; 0.1195 0.3924 0.3774; 0.1362 0.4087 0.1284; 0.1691 0.1507 0.8324; 0.0705 0.1572 0.5720; 0.1834 0.1576 0.3245; 0.0730 0.1852 0.0834", "F": "0.9302 0.0872 0.7823; 0.6769 0.6799 0.8311"}}, "notes_on_the_results": {"doubts": ["In r²SCAN+rVV10, r²SCAN, PBEsol and HSE06 the tetragonal cell has distorted with the cell's own period, and only 20 to 77% of the Hf and Zr that could have eight bonds keep them. That can halve its permittivity.", "The tetragonal phase's ions don't respond linearly to fields of ±1 MV/cm in r²SCAN+rVV10, so its linear values may hold only for much smaller ones.", "The methods disagree widely on the tetragonal phase's mean static permittivity: from 29.2 to 51.5."]}, "run_times": ["one phase's search with PET-MAD, and its r²SCAN+rVV10 relaxations in our DFT code, 6 runs (96 atoms): 537 to 4,042 s each on 8 vCPUs (AMD EPYC, AMD EPYC 9755).", "r²SCAN+rVV10 relaxations and responses to fields and strains, for 3 phases, in our DFT code (96 atoms): 7,662 s on 16 vCPUs (AMD EPYC 9755).", "the phases relaxed again in r²SCAN, in our DFT code, with steps from PET-MAD (96 atoms): 2,072 s on 8 vCPUs (Intel Xeon).", "r²SCAN relaxations and responses to fields and strains, for 3 phases, in our DFT code (96 atoms): 3,322 s on 16 vCPUs (Intel Xeon 6975P-C).", "the phases relaxed again in PBEsol, in our DFT code, with steps from PET-MAD (96 atoms): 225 s on 8 vCPUs (Intel Xeon).", "PBEsol relaxations and responses to fields and strains, for 3 phases, in our DFT code (96 atoms): 1,882 s on 16 vCPUs (Intel Xeon 6975P-C).", "the phases relaxed again in LDA, in our DFT code, with steps from PET-MAD (96 atoms): 160 s on 8 vCPUs (AMD EPYC).", "LDA relaxations and responses to fields and strains, for 3 phases, in our DFT code (96 atoms): 2,740 s on 16 vCPUs (Intel Xeon Platinum 8488C).", "HSE06 relaxations and responses to fields and strains, for 3 phases, in our DFT code (96 atoms): 537 s on one H100."]}